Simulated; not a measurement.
{"formula": "Sr2LaPaS6", "space_group": "R3", "property": "electric field gradients and quadrupole couplings", "method": {"name": "r²SCAN+rVV10", "program": "dft", "known_error": "In our tests on 74 crystals, 83 quadrupole couplings of various elements lay typically 10% from the measured ones, and within 25% four times in five, though small ones can be far off."}, "notes": ["The gradients are for atoms at rest. Vzz is the tensor's principal value of largest size. A coupling is the size of eQVzz/h, for the isotope's tabulated quadrupole moment Q (Stone, IAEA, INDC(NDS)-0833, 2021). A site's number counts its element's sites in the structure's order. The gradients are calculated with harder PAW data than usual, which can change the gradients at elements other than Pa by about a tenth.", "Spin–orbit coupling is left out, which can move the gradients at and beside Pa. In our tests it moved some heavy elements' by next to nothing, and Bi's in Bi₂Se₃ by over half.", "The remaining notes are on the crystal's structure and ground state.", "Few compounds of Pa have been made, so a missing competing phase is likelier than usual.", "The gap in r²SCAN+rVV10 is typically 20 to 30% too narrow, by our tests.", "With spin–orbit coupling a gap in r²SCAN+rVV10 is usually too narrow, so it needn't be nearer the real one than the gap without."], "values": {"sites": {"Sr1": {"Vzz_1e21_V_per_m2": 3.51, "asymmetry": 0.0, "isotope": "87Sr", "quadrupole_coupling_size_MHz": 25.9, "highest_NQR_line_MHz": 4.32}, "Sr2": {"Vzz_1e21_V_per_m2": 2.72, "asymmetry": 0.0, "isotope": "87Sr", "quadrupole_coupling_size_MHz": 20.1, "highest_NQR_line_MHz": 3.35}, "La": {"Vzz_1e21_V_per_m2": 3.24, "asymmetry": 0.0, "isotope": "139La", "quadrupole_coupling_size_MHz": 16.1, "highest_NQR_line_MHz": 3.45}, "Pa": {"Vzz_1e21_V_per_m2": 1.58, "asymmetry": 0.0, "Vzz_axis": "along c"}, "S1": {"Vzz_1e21_V_per_m2": 0.65, "asymmetry": 0.15, "isotope": "33S", "quadrupole_coupling_size_MHz": 1.09, "highest_NQR_line_MHz": 0.545}, "S2": {"Vzz_1e21_V_per_m2": -1.02, "asymmetry": 0.76, "isotope": "33S", "quadrupole_coupling_size_MHz": 1.72, "highest_NQR_line_MHz": 0.938}}}, "structure": {"cell": {"a": 7.289, "c": 18.59}, "sites": [["Sr", "3a", 0, 0, 0], ["Sr", "3a", 0, 0, 0.4941], ["La", "3a", 0, 0, 0.2138], ["Pa", "3a", 0, 0, 0.7076], ["S", "9b", 0.0585, 0.3358, 0.7805], ["S", "9b", 0.0663, 0.6957, 0.2843]], "relaxed_in": "r²SCAN+rVV10", "starting_structure": "a calculated one from the Alexandria database"}, "ground_state": {"method": "r²SCAN+rVV10", "program": "dft", "energy_above_hull_meV_per_atom": 65, "magnetic_order": "none"}, "run_times": {"this_property": ["r²SCAN+rVV10 single point with electric field gradients (10 atoms, 5×5×5 k-mesh, 800 eV cutoff): 6.0 min on 4 vCPUs (Intel Xeon)."]}}